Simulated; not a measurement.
{"formula": "ZnRuO4", "space_group": "P2/c", "property": "barrier to an ion's migration", "of": {"ion": "Zn", "charge": 2, "mechanism": "interstitial", "path": "the easiest"}, "method": {"name": "HSE06 in a supercell, on paths from nudged elastic bands in the learned potential PET-OMat", "program": "The DFT code, with UPET 0.3.1 and ASE 3.30 for the paths", "known_error": "In our tests on 21 barriers of charged defects in insulators, nearly all of them vacancies, HSE06 missed the measured one by 0.16 eV on average and was too low in 17, where r²SCAN missed by 0.13 eV; none of those tests was on a magnet."}, "notes": ["The barrier is the least energy, above the lowest form of one isolated interstitial, at which the hops that were found join into an endless path. The energy to make the interstitial, its binding to other defects, and zero-point motion are left out.", "The supercell has 96 atoms and repeats every 10.7 Å, with the crystal's lattice held. The interstitial is made by adding Zn²⁺, against a uniform background charge, so no polaron goes with it. The lattice is r²SCAN's, and HSE06's own could give another barrier. The potential has no notion of charge, so its own energies may be those of another charge.", "The potential's own figures, the hops' lengths and the size corrections come from structures that the learned potential PET-OMat relaxed and DFT didn't. The potential was trained on PBE, and has no notion of charge.", "Each energy has its own size correction, for the strain between the defect and its periodic copies, which the potential finds in a cell of 288 atoms. By a sum over point charges, the charge's interaction with its copies makes the barrier too high by about 0.6 eV divided by the static permittivity, which wasn't calculated.", "HSE06 samples the supercell's whole zone with a mesh of 4 k-points.", "The search follows a limited number of forms and hops, and can miss a lower path.", "Fixed settings of the search for hops, unless a run says otherwise: BFGS relaxes the defect's forms to 0.015 eV/Å or for 150 steps, whichever comes first. Each hop is first relaxed halfway along, in up to 5 of the roomiest ways past the atoms in between. Only hops that may bear on a barrier, and a few more, get a band, by one of those ways. Another way gets one only if its middle lies below that band's top, so a lower way can be missed. A band starts with 5 to 9 images between its ends, and has springs of 1 eV/Å² and the improved tangent. FIRE moves it to 0.3 eV/Å or for 25 steps, and then, with its top image climbing and looser limits for the others, to 0.04 eV/Å or for 80 steps. A band that passes a resting place is split there. A top image that hasn't settled is then moved on its own, by BFGS. A hop is given up if its ends relax to other places, if over 0.12 eV/Å is left on its top image, or if an atom jumps over 2.2 Å between images. In a larger cell BFGS relaxes each form and saddle to 0.01 eV/Å or for 110 steps, with a saddle kept from moving along its unstable mode, or along its band if none is found. It counts as lost there if its fastest atom's distance to one of its 4 nearest neighbours changes by over 0.3 Å. Any band still running 120 minutes into the search is stopped, and so is any relaxation at 180 minutes.", "Fixed settings of the denser bands in PET-OMat: up to 12 hops that still have no saddle, and may decide the easiest path or the barrier that was asked for, get such bands from two starts, and keep the lower. Those have 7 to 35 images between their ends, whatever number the run has set, and springs of 5 eV/Å². FIRE moves them whole for up to 250 steps, and only then do their top images climb, by BFGS. They are given up 220 minutes into the search, and in this potential the search's other two limits on time are 180 minutes longer than usual.", "Fixed settings of DFT's correction of a hop: it takes up to 10 quasi-Newton steps, which start from the potential's force constants and move no atom over 0.2 Å. They end once the next is predicted to change the energy by under 0.02 eV, or 0.06 after the last that is allowed, and that change is added. A saddle whose first forces reach 0.15 eV/Å (rms) is also tested by a step off it, if any step is left. HSE06 takes its own such steps after the semilocal functional's, from that one's geometry and force constants wherever it has settled the cell.", "The remaining notes are on the crystal's structure and ground state.", "r²SCAN can choose the wrong magnetic order, or give one to a crystal that really has none."], "caution": "Some of these results are doubtful; see the notes after them.", "structure": {"cell": {"a": 4.575, "b": 5.546, "c": 5.027, "beta": 92.31}, "sites": [["Zn", "2e", 0, 0.1709, 0.25], ["Ru", "2f", 0.5, 0.6625, 0.25], ["O", "4g", 0.2374, 0.1314, 0.6033], ["O", "4g", 0.2838, 0.3869, 0.0706]], "relaxed_in": "r²SCAN", "starting_structure": "a calculated one from the Open Quantum Materials Database"}, "values": {"barrier_eV": 0.44, "path_crosses_the_crystal": "along a", "hops_calculated_in_DFT": [{"between": "form A and form A", "atoms_move_by_Å": [2.32, 2.31], "saddle_above_the_lowest_form_eV": 0.44}], "neighbours_of_the_ion_that_moves_farthest": {"at_the_limiting_saddle": "3 O at 1.86 to 1.89 Å", "nearest_other_atom_there": "O at 2.28 Å", "nearest_O_there_had_they_not_moved": "1.70 to 1.74 Å"}, "size_correction_in_the_barrier_eV": -0.02, "by_the_learned_potential_alone": {"barrier_eV": 0.58, "energies_along_the_limiting_hop_without_size_correction_eV": [0.0, 0.25, 0.52, 0.6, 0.51, 0.24, 0.0], "limiting_hop_bows_by_Å": 0.0}}, "ground_state": {"method": "r²SCAN", "program": "dft", "energy_above_hull_meV_per_atom": 45, "magnetic_order": "antiferromagnetic"}, "notes_on_the_results": {"notes": ["As the potential relaxes it, without DFT, the interstitial can rest in several forms. Form A is at (0.50, 0.11, 0.25), with 6 O at 1.99 to 2.10 Å, 4 Ru at 2.70 to 3.10 Å and 2 Zn at 2.57 Å. Form B, which is 0.55 eV higher, is at (0.00, 0.60, 0.25), with 6 O at 2.05 Å, 2 Ru at 2.55 Å and 3 Zn at 2.63 to 2.90 Å.", "For comparison, r²SCAN by the DFT code puts the limiting saddle 0.55 eV above the same form of the interstitial, with the same correction for the cell's size, where HSE06 has 0.44.", "The supercell's net moment is 0.0 μB with the interstitial at rest, and 0.0 at the saddle. Each was started from one pattern of spins, and other states of the spins or orbitals, which weren't searched, could shift the barrier.", "On the interstitial as r²SCAN had relaxed it, HSE06 found forces of 0.83 eV/Å (rms), and took 3 steps, which moved atoms by up to 0.10 Å. On the saddle as r²SCAN had relaxed it, HSE06 found forces of 0.80 eV/Å (rms), and took 5 steps, which moved atoms by up to 0.27 Å.", "Of 21 candidate hops, the potential has a finished band for 14. The search dropped 3 of the 21 beforehand, for lying over about 5 eV halfway or for sliding to another resting place. With no correction for the cell's size, it has the limiting hop's top at 0.60 eV. The lowest hops that this calculation left to the potential are one from form A to form A, of 2.79 Å in the bc plane, with its top at 1.21 eV; one from form B to form B, of 2.75 Å in the bc plane, at 1.36 eV; one from form A to form B, in which 2 atoms move together, by 3.80 and 2.39 Å, at 1.37 eV. Those with no finished band include one from form B to form B, in which 2 atoms move, by 3.16 and 2.81 Å, whose roughly relaxed middle lies at 1.74 eV.", "HSE06's barrier was sought only for the easiest path. In the semilocal functional, the easiest path takes 0.55 eV, and joining hops into one network in all three directions takes 1.23 eV, by a calculation that rests partly on structures which only the potential relaxed.", "To the potential this lattice is squeezed, with a mean pressure of 4.8 GPa, which can shift its own values. PET-OMat takes no spins as input, and learned mostly from parallel ones.", "In the supercell the potential has 0.60 eV for the saddle that limits its own easiest path, and on the same structures, with no atom moved, a second potential, MACE-MPA-0, has 0.63 eV.", "The remaining notes are on the crystal's structure and ground state.", "In its magnetic order, a distortion strains the crystal by up to 0.2% and shifts atoms by up to 0.01 Å, which is averaged out in the structure that is given.", "Without a U, the gap in r²SCAN of a compound with moments on an open d shell can be several times too narrow.", "The ground state leaves out spin–orbit coupling, which is strong on Ru, and can change or remove the moments, and with them the order and any gap."]}, "run_times": {"this_property": ["PBEsol+U single point, 6 runs (24 atoms, 12 k-points, spin-polarised): 9 to 15 s each on 4 vCPUs (AMD EPYC), summing to 71 s.", "PBEsol+U search for the lowest filling of the orbitals (24 atoms, 12 k-points, spin-polarised, light settings): 21 s on 4 vCPUs (AMD EPYC).", "HSE06 single point, 2 runs (24 atoms, 16 k-points, spin-polarised): 32 to 44 s each on 16 vCPUs (AMD EPYC).", "HSE06 single point, 11 runs (97 atoms, 4 k-points, spin-polarised, charged cell): 3.5 to 5.8 min each on 32 vCPUs (AMD EPYC), summing to 47 min.", "r²SCAN single point (24 atoms, 16 k-points, spin-polarised): 14 s on 4 vCPUs (AMD EPYC).", "r²SCAN single point, 7 runs (97 atoms, 4 k-points, spin-polarised, charged cell): 30 to 39 s each on 16 vCPUs (AMD EPYC), summing to 3.8 min.", "The learned potential PET-OMat, relaxations and nudged elastic bands for an interstitial's hops, then single points of the smaller cell in MACE-MPA-0 (97 atoms, at least 14 paths, minima and saddles relaxed again with 289 atoms): 82 min on 16 vCPUs (AMD EPYC).", "The learned potential PET-OMat, finite-difference Hessian to precondition DFT's steps, 2 runs (97 atoms): 62 to 92 s each on 4 vCPUs.", "Together these used 49 vCPU-hours."]}}